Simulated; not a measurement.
{"material": "Sb(0001) on LaScO₃(001) (orthorhombic perovskite structure)", "family": "metal films on oxides and halides", "design": {"metal": "Sb(0001)", "substrate": "LaScO3(001)"}, "interface": "Sb(0001) on LaScO₃(001) (orthorhombic perovskite structure)", "metal_structure": "α-arsenic", "model": "A clean film on a clean face, at 0 K. It is strained to a common cell with at least six of its atoms to a layer, and never to a smaller one or a multiple of that, even where the two lattices match, so it usually meets the face at many different sites. The work of adhesion is the work to part them, or twice the metal's surface energy if that is less. The contact angle follows from it by the Young–Dupré equation.", "method": "r²SCAN+rVV10 with PAW at 450 eV, in the DFT code. The learned potential PET-MAD searched for the face's reconstruction and the film's placing, and DFT relaxed the lowest that it found, with the ceramic's lower half held and the film's outer layers rigid. There is no dipole correction. Each material's crystal and surface energy, and an insulator's band edges, were calculated once beforehand, and aren't among this design's timed runs.", "check_against_measurements": {"summary": "The work of adhesion was compared with published wetting, mostly read at second hand (Harding 1970, Ogino 1973, Li 1992, Gladkikh 2015, and others). Nearly all is of liquid drops, whose works were divided by 0.78, the median ratio of the liquids' measured tensions to the calculated surface energies. On 46 pairs, changes were 0.73 J/m² off, against 0.84 for predicting none, but changes of substrate alone were no better than predicting none, and Fe, Co and Ni on silica came out about 1 J/m² too low. So the least change is supported only for a change of metal. A single contact angle, fitted to all pairs, does better, at 0.60. Pairs that reacted in the laboratory were left out, though some are allowed here, such as Ti on MgO. The angle was not scored, and the height and the barrier are unchecked. Three pairs that were found later, on Y₂O₃ and BaTiO₃, were missed by 0.4 to 0.6 J/m², and leave those figures nearly as they are. Only 16 of the listed crystals were compared, so the rest are unchecked, as are films of Sb, Bi and compounds.", "properties": {"work of adhesion": {"bar": "missed, with an error in a change of 0.73 J/m² where at most 0.45 was allowed, and 73% of signs right where 80% were needed", "least_change_taken_as_resolved": "0.8 J/m²"}}, "failed": {"a work of adhesion's change between two substrates": "an error in a change of 0.68 J/m², against a bar of 0.45 and 0.60 for predicting no change"}}, "known_limit": "The work to part is the strained film's, while the metal's surface energy is the unstrained one. The contact angle, the cap on the work of adhesion and any interface energy therefore mix the two, and may be biased where the strain changes the film's area by over 5%, as it does in this cell. The size of that bias wasn't calculated.", "warnings": ["To fit the cell, the film is strained by over 7% in one direction, far more than a thick film would hold. The work to part is that strained film's, while the metal's surface energy, which sets the contact angle and caps the work of adhesion, is the unstrained one."], "work_of_adhesion_J_per_m2": 0.38, "work_to_part_J_per_m2": 0.38, "work_to_part_before_sides_relax_J_per_m2": 0.39, "work_to_part_by_PET_MAD_J_per_m2": 0.26, "given_back_as_sides_relax_J_per_m2": {"film": 0.0, "ceramic": 0.01}, "contact_angle_degrees": 75, "metal_surface_energy_J_per_m2": 0.3, "ceramic_surface_energy_mean_of_both_faces_J_per_m2": 1.52, "first_layer_above_highest_ceramic_atom_angstrom": 2.7, "first_layer_to_nearest_ceramic_atom": {"Sb–O": {"least_angstrom": 3.17, "mean_angstrom": 3.51, "film_atoms": 8, "film_atoms_near_the_least": 4, "near_means_within_angstrom": 0.35}, "Sb–La": {"least_angstrom": 3.5, "mean_angstrom": 3.85, "film_atoms": 8, "film_atoms_near_the_least": 4, "near_means_within_angstrom": 0.35}, "Sb–Sc": {"least_angstrom": 4.1, "mean_angstrom": 4.44, "film_atoms": 8, "film_atoms_near_the_least": 4, "near_means_within_angstrom": 0.35}}, "in_the_top_angstrom_of_a_cell_of_the_bare_face": "3 O, 2 La and 2 Sc", "area_angstrom2": 139.9, "film_principal_strains": [0.0768, 0.0009], "angle_as_laid_between_film_shortest_in_plane_bond_and_face_shortest_repeat_degrees": 0.0, "k_mesh": [3, 2, 1], "electron_barrier_with_HSE06_edges_eV": 3.47, "ceramic_HSE06_gap_on_its_mesh_eV": 5.86, "barrier_range_over_the_middle_atoms_eV": 0.35, "barrier_definition": "The bulk's HSE06 conduction edge, lined up on the electrostatic potential at the slab's middle atoms, less the slab's r²SCAN+rVV10 Fermi level. The range is the span of those atoms' line-ups. That span is between single sites of a thin, relaxed slab, and isn't the mean's error. In 173 test designs the innermost atoms alone moved the mean by at most about 0.25 eV.", "bulk_HSE06_and_r2SCAN_edges_seconds_on_16_CPUs": 309, "crystals": ["LaScO₃ is indexed in Pnma, with a = 5.776 Å, b = 8.071 Å, c = 5.665 Å, as DFT relaxed it. It started from the Crystallography Open Database's entry 1532823, which PET-MAD relaxed first.", "Sb is indexed in R-3m, with a = 4.328 Å, c = 11.344 Å, as DFT relaxed it. It started from the Crystallography Open Database's entry 9009655, which PET-MAD relaxed first."], "structure_relaxed_by_PET_MAD": {"cell_angstrom": [[0.0, 8.071, 0.0], [-17.327, 0.0, 0.0], [0.0, 0.0, 33.034]], "elements": ["O", "O", "O", "O", "O", "O", "O", "O", "O", "La", "La", "La", "Sc", "Sc", "Sc", "Sc", "Sc", "Sc", "La", "La", "La", "O", "O", "O", "O", "O", "O", "O", "O", "O", "O", "O", "O", "O", "O", "O", "O", "O", "O", "La", "La", "La", "Sc", "Sc", "Sc", "Sc", "Sc", "Sc", "La", "La", "La", "O", "O", "O", "O", "O", "O", "O", "O", "O", "O", "O", "O", "O", "O", "O", "O", "O", "O", "La", "La", "La", "Sc", "Sc", "Sc", "Sc", "Sc", "Sc", "La", "La", "La", "O", "O", "O", "O", "O", "O", "O", "O", "O", "O", "O", "O", "O", "O", "O", "O", "O", "O", "La", "La", "La", "Sc", "Sc", "Sc", "Sc", "Sc", "Sc", "La", "La", "La", "O", "O", "O", "O", "O", "O", "O", "O", "O", "Sb", "Sb", "Sb", "Sb", "Sb", "Sb", "Sb", "Sb", "Sb", "Sb", "Sb", "Sb", "Sb", "Sb", "Sb", "Sb", "Sb", "Sb", "Sb", "Sb", "Sb", "Sb", "Sb", "Sb", "Sb", "Sb", "Sb", "Sb", "Sb", "Sb", "Sb", "Sb", "Sb", "Sb", "Sb", "Sb", "Sb", "Sb", "Sb", "Sb", "Sb", "Sb", "Sb", "Sb", "Sb", "Sb", "Sb", "Sb"], "positions_angstrom": [[-7.838, 4.114, 5.5], [-2.062, 4.114, 5.5], [-13.614, 4.114, 5.5], [-7.838, 8.003, 5.502], [-2.063, 8.003, 5.502], [-13.614, 8.003, 5.502], [-5.505, 2.022, 5.806], [-17.057, 2.022, 5.806], [-11.281, 2.022, 5.806], [-8.854, 6.058, 6.321], [-3.078, 6.058, 6.321], [-14.63, 6.058, 6.321], [-11.798, 0.083, 6.372], [-6.022, 0.083, 6.372], [-0.246, 0.083, 6.372], [-11.798, 3.96, 6.371], [-6.022, 3.96, 6.371], [-0.246, 3.96, 6.371], [-8.867, 2.023, 6.149], [-3.091, 2.023, 6.149], [-14.643, 2.023, 6.149], [-11.402, 6.058, 6.53], [-5.626, 6.058, 6.53], [-17.178, 6.058, 6.53], [-9.921, 3.757, 7.514], [-4.145, 3.757, 7.514], [-15.696, 3.757, 7.514], [-9.921, 0.295, 7.516], [-4.145, 0.295, 7.516], [-15.697, 0.295, 7.516], [-6.886, 3.684, 8.126], [-1.11, 3.684, 8.126], [-12.662, 3.684, 8.126], [-6.885, 0.357, 8.128], [-1.109, 0.357, 8.128], [-12.661, 0.357, 8.128], [-8.427, 6.056, 8.607], [-2.651, 6.056, 8.607], [-14.203, 6.056, 8.607], [-11.298, 2.021, 9.157], [-5.522, 2.021, 9.157], [-17.074, 2.021, 9.157], [-8.675, 8.07, 9.166], [-2.899, 8.07, 9.166], [-14.451, 8.07, 9.166], [-8.675, 4.042, 9.165], [-2.899, 4.042, 9.165], [-14.451, 4.042, 9.165], [-5.967, 6.056, 9.18], [-0.192, 6.056, 9.18], [-11.743, 6.056, 9.18], [-8.848, 2.02, 9.693], [-3.073, 2.02, 9.693], [-14.624, 2.02, 9.693], [-10.372, 4.453, 10.339], [-4.596, 4.453, 10.339], [-16.147, 4.453, 10.339], [-10.372, 7.654, 10.339], [-4.596, 7.654, 10.339], [-16.147, 7.654, 10.339], [-7.468, 4.494, 10.847], [-1.695, 4.493, 10.844], [-13.248, 4.494, 10.85], [-7.468, 7.614, 10.847], [-1.696, 7.617, 10.845], [-13.248, 7.615, 10.851], [-5.989, 2.02, 11.461], [-0.208, 2.02, 11.47], [-11.758, 2.02, 11.467], [-8.887, 6.055, 11.987], [-3.11, 6.058, 12.002], [-14.661, 6.057, 11.999], [-11.575, 8.072, 12.048], [-5.793, 8.071, 12.047], [-0.022, 8.063, 12.042], [-11.575, 4.039, 12.048], [-5.794, 4.04, 12.047], [-0.023, 4.048, 12.042], [-8.391, 2.021, 12.054], [-2.62, 2.02, 12.042], [-14.175, 2.023, 12.067], [-11.327, 6.056, 12.632], [-5.534, 6.056, 12.615], [-17.093, 6.056, 12.62], [-9.738, 3.722, 13.017], [-3.981, 3.679, 13.049], [-15.543, 3.695, 13.053], [-9.737, 0.312, 13.015], [-3.97, 0.348, 13.04], [-15.529, 0.333, 13.042], [-7.006, 3.681, 13.697], [-1.246, 3.694, 13.686], [-12.802, 3.658, 13.689], [-7.001, 0.352, 13.702], [-1.24, 0.339, 13.692], [-12.791, 0.368, 13.703], [-8.493, 6.059, 14.648], [-2.764, 6.055, 14.587], [-14.237, 6.054, 14.61], [-11.823, 2.029, 15.176], [-6.035, 2.03, 15.173], [-0.198, 2.025, 15.101], [-8.924, 0.079, 14.788], [-3.137, 0.092, 14.81], [-14.706, 0.066, 14.812], [-8.928, 3.966, 14.791], [-3.138, 3.95, 14.807], [-14.711, 3.978, 14.815], [-5.962, 6.066, 14.928], [-0.253, 6.067, 14.935], [-11.752, 6.07, 14.932], [-8.466, 2.02, 15.324], [-2.621, 2.021, 15.414], [-14.295, 2.021, 15.378], [-10.725, 4.114, 15.684], [-4.934, 4.118, 15.708], [-16.504, 4.167, 15.707], [-10.718, 8.015, 15.7], [-4.933, 8.011, 15.702], [-16.501, 7.96, 15.692], [-14.808, 6.144, 18.44], [-12.642, 10.169, 18.6], [-19.156, 6.143, 18.448], [-17.035, 10.132, 18.551], [-23.552, 6.101, 18.572], [-21.429, 10.163, 18.482], [-27.857, 6.1, 18.533], [-25.658, 10.197, 18.562], [-14.854, 11.569, 19.894], [-12.678, 7.478, 19.972], [-19.218, 11.55, 19.881], [-16.997, 7.464, 19.907], [-23.514, 11.531, 20.031], [-21.338, 7.507, 19.882], [-27.827, 11.561, 19.997], [-25.693, 7.512, 19.963], [-14.85, 8.981, 22.242], [-12.684, 4.945, 22.242], [-19.181, 8.981, 22.242], [-17.016, 4.945, 22.242], [-23.513, 8.981, 22.242], [-21.347, 4.945, 22.242], [-27.845, 8.981, 22.242], [-25.679, 4.945, 22.242], [-14.85, 6.29, 23.753], [-12.684, 10.326, 23.753], [-19.181, 6.29, 23.753], [-17.016, 10.326, 23.753], [-23.513, 6.29, 23.753], [-21.347, 10.326, 23.753], [-27.845, 6.29, 23.753], [-25.679, 10.326, 23.753], [-14.85, 11.671, 26.024], [-12.684, 7.635, 26.024], [-19.182, 11.671, 26.024], [-17.016, 7.635, 26.024], [-23.513, 11.671, 26.024], [-21.347, 7.635, 26.024], [-27.845, 11.671, 26.024], [-25.679, 7.635, 26.024], [-14.85, 8.981, 27.534], [-12.684, 4.945, 27.534], [-19.181, 8.981, 27.534], [-17.016, 4.945, 27.534], [-23.513, 8.981, 27.534], [-21.347, 4.945, 27.534], [-27.845, 8.981, 27.534], [-25.679, 4.945, 27.534]]}, "structure_relaxed_by_DFT": {"cell_angstrom": [[0.0, 8.071, 0.0], [-17.327, 0.0, 0.0], [0.0, 0.0, 33.034]], "elements": ["O", "O", "O", "O", "O", "O", "O", "O", "O", "La", "La", "La", "Sc", "Sc", "Sc", "Sc", "Sc", "Sc", "La", "La", "La", "O", "O", "O", "O", "O", "O", "O", "O", "O", "O", "O", "O", "O", "O", "O", "O", "O", "O", "La", "La", "La", "Sc", "Sc", "Sc", "Sc", "Sc", "Sc", "La", "La", "La", "O", "O", "O", "O", "O", "O", "O", "O", "O", "O", "O", "O", "O", "O", "O", "O", "O", "O", "La", "La", "La", "Sc", "Sc", "Sc", "Sc", "Sc", "Sc", "La", "La", "La", "O", "O", "O", "O", "O", "O", "O", "O", "O", "O", "O", "O", "O", "O", "O", "O", "O", "O", "La", "La", "La", "Sc", "Sc", "Sc", "Sc", "Sc", "Sc", "La", "La", "La", "O", "O", "O", "O", "O", "O", "O", "O", "O", "Sb", "Sb", "Sb", "Sb", "Sb", "Sb", "Sb", "Sb", "Sb", "Sb", "Sb", "Sb", "Sb", "Sb", "Sb", "Sb", "Sb", "Sb", "Sb", "Sb", "Sb", "Sb", "Sb", "Sb", "Sb", "Sb", "Sb", "Sb", "Sb", "Sb", "Sb", "Sb", "Sb", "Sb", "Sb", "Sb", "Sb", "Sb", "Sb", "Sb", "Sb", "Sb", "Sb", "Sb", "Sb", "Sb", "Sb", "Sb"], "positions_angstrom": [[-7.838, 4.114, 5.5], [-2.062, 4.114, 5.5], [-13.614, 4.114, 5.5], [-7.838, 8.003, 5.502], [-2.063, 8.003, 5.502], [-13.614, 8.003, 5.502], [-5.505, 2.022, 5.806], [-17.057, 2.022, 5.806], [-11.281, 2.022, 5.806], [-8.854, 6.058, 6.321], [-3.078, 6.058, 6.321], [-14.63, 6.058, 6.321], [-11.798, 0.083, 6.372], [-6.022, 0.083, 6.372], [-0.246, 0.083, 6.372], [-11.798, 3.96, 6.371], [-6.022, 3.96, 6.371], [-0.246, 3.96, 6.371], [-8.867, 2.023, 6.149], [-3.091, 2.023, 6.149], [-14.643, 2.023, 6.149], [-11.402, 6.058, 6.53], [-5.626, 6.058, 6.53], [-17.178, 6.058, 6.53], [-9.921, 3.757, 7.514], [-4.145, 3.757, 7.514], [-15.696, 3.757, 7.514], [-9.921, 0.295, 7.516], [-4.145, 0.295, 7.516], [-15.697, 0.295, 7.516], [-6.886, 3.684, 8.126], [-1.11, 3.684, 8.126], [-12.662, 3.684, 8.126], [-6.885, 0.357, 8.128], [-1.109, 0.357, 8.128], [-12.661, 0.357, 8.128], [-8.427, 6.056, 8.607], [-2.651, 6.056, 8.607], [-14.203, 6.056, 8.607], [-11.298, 2.021, 9.157], [-5.522, 2.021, 9.157], [-17.074, 2.021, 9.157], [-8.675, 8.07, 9.166], [-2.899, 8.07, 9.166], [-14.451, 8.07, 9.166], [-8.675, 4.042, 9.165], [-2.899, 4.042, 9.165], [-14.451, 4.042, 9.165], [-5.967, 6.056, 9.18], [-0.192, 6.056, 9.18], [-11.743, 6.056, 9.18], [-8.848, 2.02, 9.693], [-3.073, 2.02, 9.693], [-14.624, 2.02, 9.693], [-10.372, 4.453, 10.339], [-4.596, 4.453, 10.339], [-16.147, 4.453, 10.339], [-10.372, 7.654, 10.339], [-4.596, 7.654, 10.339], [-16.147, 7.654, 10.339], [-7.474, 4.489, 10.848], [-1.704, 4.487, 10.851], [-13.254, 4.484, 10.854], [-7.476, 7.624, 10.85], [-1.704, 7.627, 10.852], [-13.254, 7.628, 10.856], [-5.983, 2.02, 11.506], [-0.2, 2.02, 11.512], [-11.738, 2.019, 11.508], [-8.863, 6.055, 12.009], [-3.082, 6.057, 12.021], [-14.638, 6.056, 12.012], [-11.568, 8.067, 12.032], [-5.791, 8.062, 12.025], [-0.018, 8.06, 12.025], [-11.567, 4.044, 12.032], [-5.791, 4.049, 12.025], [-0.02, 4.052, 12.026], [-8.422, 2.018, 12.051], [-2.646, 2.019, 12.046], [-14.191, 2.021, 12.061], [-11.334, 6.055, 12.602], [-5.528, 6.056, 12.586], [-17.099, 6.056, 12.6], [-9.76, 3.712, 13.053], [-4.025, 3.648, 13.104], [-15.571, 3.673, 13.084], [-9.765, 0.327, 13.061], [-4.019, 0.385, 13.097], [-15.562, 0.361, 13.074], [-7.019, 3.77, 13.69], [-1.269, 3.758, 13.679], [-12.809, 3.737, 13.692], [-7.021, 0.276, 13.687], [-1.267, 0.284, 13.68], [-12.803, 0.302, 13.695], [-8.512, 6.056, 14.665], [-2.795, 6.056, 14.61], [-14.281, 6.055, 14.619], [-11.774, 2.022, 15.088], [-5.958, 2.022, 15.008], [-0.159, 2.022, 14.997], [-8.901, 0.063, 14.815], [-3.12, 0.08, 14.834], [-14.69, 0.064, 14.822], [-8.902, 3.977, 14.811], [-3.118, 3.96, 14.834], [-14.692, 3.974, 14.826], [-5.943, 6.057, 14.886], [-0.228, 6.058, 14.898], [-11.756, 6.058, 14.88], [-8.411, 2.02, 15.312], [-2.586, 2.019, 15.411], [-14.248, 2.019, 15.353], [-10.714, 4.109, 15.7], [-4.92, 4.105, 15.743], [-16.498, 4.149, 15.72], [-10.71, 8.008, 15.72], [-4.929, 8.016, 15.73], [-16.496, 7.972, 15.706], [-14.82, 6.115, 18.385], [-12.646, 10.146, 18.536], [-19.176, 6.109, 18.405], [-17.01, 10.126, 18.468], [-23.55, 6.085, 18.493], [-21.377, 10.15, 18.363], [-27.838, 6.097, 18.45], [-25.68, 10.166, 18.482], [-14.848, 11.519, 19.872], [-12.681, 7.438, 19.921], [-19.208, 11.488, 19.852], [-17.0, 7.436, 19.855], [-23.496, 11.495, 19.931], [-21.345, 7.474, 19.832], [-27.825, 11.53, 19.952], [-25.695, 7.468, 19.927], [-14.848, 8.993, 22.132], [-12.682, 4.957, 22.132], [-19.18, 8.993, 22.132], [-17.014, 4.957, 22.132], [-23.511, 8.993, 22.132], [-21.346, 4.957, 22.132], [-27.843, 8.993, 22.132], [-25.677, 4.957, 22.132], [-14.848, 6.302, 23.643], [-12.682, 10.338, 23.643], [-19.18, 6.302, 23.643], [-17.014, 10.338, 23.643], [-23.511, 6.302, 23.643], [-21.346, 10.338, 23.643], [-27.843, 6.302, 23.643], [-25.677, 10.338, 23.643], [-14.848, 11.683, 25.914], [-12.682, 7.648, 25.914], [-19.18, 11.683, 25.914], [-17.014, 7.648, 25.914], [-23.512, 11.683, 25.914], [-21.346, 7.648, 25.914], [-27.843, 11.683, 25.914], [-25.677, 7.648, 25.914], [-14.848, 8.993, 27.424], [-12.682, 4.957, 27.424], [-19.18, 8.993, 27.424], [-17.014, 4.957, 27.424], [-23.511, 8.993, 27.424], [-21.346, 4.957, 27.424], [-27.843, 8.993, 27.424], [-25.677, 4.957, 27.424]]}, "run_times": ["search of a film's placings with PET-MAD (168 atoms): 113 s on 16 vCPUs (AMD EPYC).", "r²SCAN+rVV10 relaxation of a slab, 5 runs (48 to 168 atoms): 78 to 882 s each on 16 vCPUs (AMD EPYC, Intel Xeon).", "r²SCAN+rVV10 levels of a slab (168 atoms): 240 s on 16 vCPUs (AMD EPYC)."]}